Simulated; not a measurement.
{"formula": "BaTa2N4", "space_group": "Cc", "property": "relaxed structure and formation energy", "method": {"name": "r²SCAN", "program": "dft", "known_error": "On compounds other than oxides and halides in our tests, it missed measured formation enthalpies by 0.06 eV per atom and volumes by 1.6% on average. Its competing phases and elements may have used one too. Put on one zero, their energies agreed within 0.13 meV per atom in nine of ten, but about one magnetic run in fifty ended in another state."}, "notes": ["A learned potential took the relaxation's first steps, and DFT finished it. No distortion of lower symmetry was looked for, except any that an order of spins or orbitals brings, so the crystal may be unstable against one.", "The values with spin–orbit coupling rest on a further run, with no atom moved. All the others leave it out.", "The hull is built from a list of measured and predicted phases of these elements, in the same method. Most of those were relaxed by a learned potential and then loosely by DFT, which in a few left the potential's cell as it was.", "In our tests the cohesive energies of 22 transition metals missed by 0.4 eV per atom on average, and a compound carries its elements' errors in proportion.", "A label such as Ta1 counts that element's sites, in the structure's order.", "The formation energy is relative to bcc Ba, bcc Ta and N₂ molecules.", "The gap in r²SCAN is typically 20 to 30% too narrow, by our tests."], "values": {"formation_energy_eV_per_atom": -1.275, "energy_above_hull_meV_per_atom": 34, "cohesive_energy_eV_per_atom": 6.58, "band_gap_eV": 2.94, "gap_is_direct": false, "least_direct_gap_eV": 3.02, "density_g_per_cm3": 6.8, "volume_Å3_per_atom": 19.38, "magnetic_order": "none", "formation_energy_with_spin_orbit_eV_per_atom": -1.273, "band_gap_with_spin_orbit_eV": 2.89, "least_direct_gap_with_spin_orbit_eV": 3.01, "dimensions_of_bonding": 3, "is_polar": true, "nearest_neighbours_Å": {"Ta–N": 1.91, "Ba–N": 2.68}, "neighbours": {"Ba": "7 N (5 at 2.68 to 3.12 and 2 at 3.52 to 3.61 Å) and 2 Ta at 3.62 and 3.68 Å [1 more N at 4.08 Å]", "Ta1 and Ta2": "4 N at 1.91 to 1.98 Å and 4 Ta at 3.15 to 3.59 Å [TaN₄ tetrahedron, angles 98 to 123°]", "N1": "2 Ta at 1.93 and 1.94 Å (114° apart) and 1 Ba at 2.68 Å", "N2": "2 Ta at 1.94 Å (135° apart) and 2 Ba at 2.85 and 3.12 Å", "N3 and N4": "2 Ta at 1.91 to 1.98 Å (107 to 115° apart) and 2 Ba (1 at 2.73 to 2.83 and 1 at 3.52 to 3.61 Å)"}, "lowest_mixture_of_other_formulas": [{"formula": "Ta3N5", "space_group": "Cmcm", "share_of_atoms": 0.571, "formation_energy_eV_per_atom": -1.274, "structure_is_from": "the Materials Project"}, {"formula": "Ba2TaN3", "space_group": "C2/c", "share_of_atoms": 0.429, "formation_energy_eV_per_atom": -1.321, "structure_is_from": "the Materials Project"}], "energy_above_that_mixture_meV_per_atom": 19}, "structure": {"cell": {"a": 8.543, "b": 13.991, "c": 6.14, "beta": 132.33}, "sites": [["Ba", "4a", 0, 0.1111, 0], ["Ta", "4a", 0.0827, 0.4337, 0.7185], ["Ta", "4a", 0.266, 0.2245, 0.7566], ["N", "4a", 0.0222, 0.2399, 0.3421], ["N", "4a", 0.1903, 0.4821, 0.5446], ["N", "4a", 0.2236, 0.3175, 0.9411], ["N", "4a", 0.2824, 0.0967, 0.9079]], "relaxed_in": "r²SCAN", "before_relaxation": {"source": "a calculated one from the Alexandria database", "space_group": "Cc", "cell": {"a": 8.558, "b": 14.195, "c": 6.194, "beta": 131.88}, "sites": [["Ba", "4a", 0, 0.1126, 0], ["Ta", "4a", 0.0896, 0.433, 0.7259], ["Ta", "4a", 0.2776, 0.2251, 0.7688], ["N", "4a", 0.0362, 0.2396, 0.3563], ["N", "4a", 0.1942, 0.4829, 0.5484], ["N", "4a", 0.2342, 0.3186, 0.9499], ["N", "4a", 0.2913, 0.0994, 0.9222]]}}, "notes_on_the_results": {"notes": ["Through its 7 N, Ba shares edges with 2 Ba and 3 Ta, and corners with 2 Ba and 8 Ta. Through its 4 N, Ta1 shares edges with 2 Ba, and corners with 4 Ba and 4 Ta (Ta–N–Ta 107 to 135°). Through its 4 N, Ta2 shares an edge with 1 Ba, and corners with 4 Ba and 4 Ta (Ta–N–Ta 107 to 115°).", "The crystal lies 34 meV per atom above another structure of this formula, one from the Materials Project in space group Pa-3. That structure has a formation energy of −1.309 eV per atom and 16.5 Å³ per atom, and is listed with 84 atoms in its primitive cell. On its own mesh of k-points, that structure's gap is 3.0 eV in r²SCAN.", "No moments survive from a start with parallel spins.", "The band gap is indirect, from Γ to a point near k = (0.05, 0, 0.43). The least direct gap lies at Γ. Here k is in the reciprocal axes of the conventional cell."]}, "run_times": {"relaxation_and_ground_state": ["The learned potential PET-MAD, first guess at the structure, which DFT may not use (14 atoms): 16 s on 4 vCPUs (Intel Xeon).", "r²SCAN single point, 3 runs (14 atoms): from 9 s (36 k-points) to 25 s (144 k-points) on 4 vCPUs (AMD EPYC), summing to 57 s.", "r²SCAN relaxation (14 atoms, 36 k-points, 6 steps): 8 s on 16 vCPUs (AMD EPYC).", "r²SCAN single point with band energies (14 atoms, 32 k-points, bands at 90 k-points): 17 s on 16 vCPUs (AMD EPYC).", "r²SCAN single point with band energies, 2 runs (14 atoms, 32 k-points): 17 s (bands at 22 k-points) and 33 s (bands at 30 k-points) on 4 vCPUs (AMD EPYC).", "r²SCAN+SOC single point with band energies (14 atoms, 36 k-points, bands at 12 k-points): 16 s on 16 vCPUs (AMD EPYC).", "Together these used 19 vCPU-minutes."]}}